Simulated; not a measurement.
{"film": "amorphous Y₂Si₂O₇", "guest": "Nb", "charge": "+3", "method": "Plane-wave PAW DFT in our DFT code, at Γ, in fixed periodic cells with one added atom of the guest. Many starts were proposed by a learned potential, and r²SCAN found every structure here, with a cutoff of 330 eV, coarse grids and a held total spin. Energies are single points at those structures, with a free spin and the program's search for lower electronic states, in r²SCAN, r²SCAN+rVV10 and PBEsol at 570 eV, and in HSE06 and DD-PBE0 at 510 eV. (The cutoffs are smooth, and the program's warnings quote their upper ends, 10% higher.) Another method may prefer another site, spin or path than r²SCAN's. DD-PBE0 is PBE0 with 1/ε∞ of exact exchange, here 0.32. A full shell with a wide gap was tested for a magnetic state only in r²SCAN. There is no spin–orbit coupling, and no thermal or zero-point term. A cell's highest filled and lowest empty Kohn–Sham levels are given where they lie at the guest, shifted for its images, which can put them outside the gap.", "cells": "The film is modelled by 5 periodic cells, with no surface, which were chosen from 8 for a low energy and a wide gap. They were quenched from the melt, with springs to keep hot anions from pairing: 5 by the learned potential NEP89, under 1 GPa, at a median of about 9 K/ps. The learned potential PET-MAD-S 1.6 then annealed each briefly and kept whichever of 210 or more local disturbances lowered it, and r²SCAN+rVV10 relaxed it to zero stress. This record uses 2 of them.", "check_against_measurements": "This film and charge haven't been checked. In the method's main check, which it missed, singly charged ions' barriers in SiO₂ and As₂Se₃ were about a quarter too low. Six looser comparisons were from 56% too low to 31% too high, and four disputed or doubtful measurements were missed by factors of 2 to 9.", "known_errors": "Cells' barriers scatter by a median 21% of their mean. A missed chain leaves a barrier too high, and a missed site too low. Searched twice as hard from another seed, 11 barriers under 2.8 eV moved by a mean of 7% (37% at worst). Higher ones are usually too high: 11 moved by a mean of 12% (39% at worst), mostly downwards. The RPA, at r²SCAN's structures, differed from 113 full shells' barriers by a mean of 4%, and VASP's r²SCAN from 14 barriers by 1%. In cells four times as large, 9 barriers at charge +1 moved by a mean of 1.4%, and 3 other saddles weren't found again. Real films have rarer and deeper traps, and other defects, than a few small cells do.", "film_alone": {"atoms_in_a_cell": {"O": 70, "Si": 20, "Y": 20}, "density_g_per_cm3": 4.04, "r²SCAN_permittivity_at_Γ_as_a_median_of_three_cells": {"static": 10.99, "optical": 3.09}, "gap_at_Γ_eV": {"r²SCAN": 4.9, "r²SCAN+rVV10": 4.79, "PBEsol": 4.26, "HSE06": 6.02, "DD-PBE0": 7.46}}, "definitions": "A cell's barrier is the highest top on the lowest chain of hops found that takes the guest from its lowest site to a site at least 10 Å away, and counts from the lowest site. The search, in r²SCAN, pulled the guest from the low sites in many directions, ran elastic bands between some of them, converged the saddles that mattered, and relaxed to both sides of each. The other methods were run only at the first site and r²SCAN's one or two highest tops, so they can miss their own highest. It's that atom's own barrier, with no field and no other defect. The charge is the whole cell's, and the barrier has no correction for its images. The film's strain energy is that of its atoms as they stand, with the guest taken away, over the untouched film. Its lasting change compares the last site with the first, each emptied and relaxed. Two of the film's atoms count as bonded up to 0.33 Å over their covalent radii's sum, unless both are Si, Ge, B or P and they share two or more N, O or C neighbours. A bond is listed as broken or made only if their distance also changes by over 0.5 Å, and a metal's contacts with metals, Si or Ge aren't listed.", "this_charge's_mean_energy_over_the_stablest_at_mid-gap_eV": {"r²SCAN": 0.09, "HSE06": 0.32}, "methods_spread_percent_of_r²SCAN's": 6, "methods_agree_on_the_cells'_order": true, "rates": {"about": "log₁₀ of the rate a second of such a move, from each method's mean barrier, with an assumed prefactor of 10¹³ a second, no field, and the film and the charge unchanged. An error of 0.2 eV is 1.5 powers of ten at 400 °C.", "100 °C": {"r²SCAN": -56.2, "r²SCAN+rVV10": -56.2, "PBEsol": -53.3, "HSE06": -56.7, "DD-PBE0": -57.5, "r²SCAN's_slowest_and_fastest_cells": [-65.2, -47.0]}, "400 °C": {"r²SCAN": -25.3, "r²SCAN+rVV10": -25.3, "PBEsol": -23.8, "HSE06": -25.6, "DD-PBE0": -26.1, "r²SCAN's_slowest_and_fastest_cells": [-30.3, -20.3]}}, "by_cell": {"cell 2": {"search": "14 paths that a learned potential proposed, 572 pulls (83 of them drawing together atoms of the film that had lost a bond) and 23 bands met 461 sites and 64 converged saddles, in 32,505 force calls, of which the last 2,083 gained little or nothing.", "r²SCAN": {"lowest_site": {"film's_bonds_changed": {"broken": {"Y–O": 34, "Si–O": 2}, "made": {"Y–O": 33, "Si–O": 3}}, "neighbours_Å": "O 2.00, O 2.12, O 2.15, O 2.16, O 2.20, O 2.22", "guest's_Bader_charge_e": 2.08, "cell's_moment_μB": 2.0, "guest's_Hirshfeld_moment_μB": 1.49, "highest_filled_level": {"over_the_film's_valence_edge_eV": 2.19, "share_on_the_guest": 0.64}, "film's_strain_energy_eV": 5.48}, "highest_top": {"distance_from_the_lowest_site_Å": 4.5, "film's_bonds_changed_since_then": {"broken": {"Y–O": 24, "Si–O": 2}, "made": {"Y–O": 26, "Si–O": 2}}, "neighbours_Å": "O 2.05, O 2.09, O 2.11, O 2.18, O 2.26, O 2.31, Y 2.99", "guest's_Bader_charge_e": 1.98, "cell's_moment_μB": 2.0, "guest's_Hirshfeld_moment_μB": 1.44, "highest_filled_level": {"over_the_film's_valence_edge_eV": 1.11, "share_on_the_guest": 0.69}, "lowest_empty_level": {"over_the_film's_valence_edge_eV": 2.66, "share_on_the_guest": 0.5}, "film's_strain_energy_eV": 7.99, "atoms_within_3.6_Å_of_the_guest_xyz": "O -1.43 0.83 -1.21; O 0.26 -2.00 0.56; O 2.08 -0.29 -0.22; O -0.31 2.08 0.58; O -0.18 -1.29 -1.84; O 0.36 0.37 2.25; Si 0.44 -2.56 -0.99; Si -1.21 2.39 -0.82; Y 0.72 0.87 -2.77; Si -0.05 1.99 2.23; O -2.41 0.80 1.60; Y 2.17 -0.95 1.98; Si 3.17 0.91 -0.59; O -0.02 2.95 -1.73; O 2.35 1.99 -1.55"}, "hops": [{"top_eV": 4.91, "top_is": "the highest point of a pull or a band, as no saddle converged", "neighbours_at_the_top_Å": "O 1.96, O 2.12, O 2.16, O 2.29, O 2.42, O 2.59", "next_site_eV": 0.26, "neighbours_there_Å": "O 2.08, O 2.18, O 2.19, O 2.21, O 2.23, O 2.37, O 2.47", "guest_moves_Å": 0.7, "film's_largest_move_Å": 4.3, "lesser_sites_passed": 3}, {"top_eV": 2.81, "top_is": "the highest point of a pull or a band, as no saddle converged", "neighbours_at_the_top_Å": "O 1.98, O 2.14, O 2.24, O 2.26, O 2.26, O 2.37, Si 2.50", "next_site_eV": 0.08, "neighbours_there_Å": "O 2.08, O 2.19, O 2.21, O 2.21, O 2.23, O 2.39, O 2.43", "guest_moves_Å": 0.2, "film's_largest_move_Å": 0.8, "lesser_sites_passed": 1}, {"top_eV": 5.79, "top_is": "the highest point of a pull or a band, as no saddle converged", "neighbours_at_the_top_Å": "O 2.05, O 2.09, O 2.11, O 2.18, O 2.26, O 2.31, Y 2.99", "next_site_eV": 1.44, "neighbours_there_Å": "O 1.97, O 2.09, O 2.19, O 2.31, O 2.40, O 2.43", "guest_moves_Å": 3.6, "film's_largest_move_Å": 2.9, "lesser_sites_passed": 9}, {"top_eV": 4.2, "top_is": "the highest point of a pull or a band, as no saddle converged", "next_site_eV": 1.19, "neighbours_there_Å": "O 1.93, O 2.10, O 2.21, O 2.26, O 2.33, O 2.54", "guest_moves_Å": 0.8, "film's_largest_move_Å": 1.6, "lesser_sites_passed": 1}, {"top_eV": 4.16, "top_is": "the highest point of a pull or a band, as no saddle converged", "next_site_eV": 2.01, "neighbours_there_Å": "O 2.02, O 2.07, O 2.15, O 2.21, O 2.24, O 2.27", "guest_moves_Å": 4.4, "film's_largest_move_Å": 5.4, "lesser_sites_passed": 1}, {"top_eV": 3.82, "neighbours_at_the_top_Å": "O 1.98, O 2.10, O 2.13, O 2.17, O 2.37", "next_site_eV": 2.62, "neighbours_there_Å": "O 2.07, O 2.17, O 2.22, O 2.29, O 2.33, O 2.45, O 2.47", "guest_moves_Å": 2.7, "film's_largest_move_Å": 1.3, "lesser_sites_passed": 1}], "film's_bonds_changed_at_the_end": {"broken": {"Y–O": 29, "Si–O": 4}, "made": {"Y–O": 28, "Si–O": 4}}, "lasting_change_in_the_film_eV": 0.96}}}, "doubts": ["Some of these results are doubtful; see the notes after them."], "notes_on_the_results": {"doubts": ["At the highest top in cell 1, the state in r²SCAN, r²SCAN+rVV10, HSE06 and DD-PBE0 has a moment of about 2 μB, but the structure was found with 0.", "The highest top in cell 2 is the highest point of a pull or a band, as no saddle converged, so it's rough."]}, "run_times": ["further relaxations at one charge, in r²SCAN at the searches' cutoff, in our DFT code, 2 runs (111 atoms): 133 to 136 s each on one H100.", "a stretch of the search for hops, in r²SCAN at the searches' cutoff, in our DFT code, 6 runs (111 atoms): 572 to 4,212 s each on one H100.", "searches for saddles and their ends with a learned potential, and not DFT, 4 runs (111 atoms): 344 to 559 s each on one shared H100.", "saddles from proposed paths, in r²SCAN at the searches' cutoff, in our DFT code, 2 runs (111 atoms): 216 to 592 s each on one H100.", "single points in r²SCAN, with the search for lower states, in our DFT code, 8 runs (110 to 111 atoms): 217 to 2,497 s each on 8 vCPUs (AMD EPYC 9755).", "single points in r²SCAN, then r²SCAN+rVV10, then PBEsol, with the search for lower states, in our DFT code, 4 runs (111 atoms): 369 to 1,461 s each on 8 vCPUs (AMD EPYC 9755).", "single points in HSE06, then DD-PBE0, with the search for lower states, in our DFT code, 4 runs (111 atoms): 33 to 54 s each on one H100.", "relaxations of the film with the guest taken out, in r²SCAN at the searches' cutoff, in our DFT code, 2 runs (110 atoms): 402 to 556 s each on 4 vCPUs (AMD EPYC 9755).", "bands that could complete a lower chain, in r²SCAN at the searches' cutoff, in our DFT code (111 atoms): 67 s on one H100."]}